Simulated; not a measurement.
{"formula": "SrEuH2Cl2", "space_group": "P4mm", "property": "band gap and magnetic moments under pressure", "method": {"name": "r²SCAN, from cells of slightly less and more volume with the shape and atoms relaxed, at 0 K", "program": "our DFT code", "known_error": "In our tests of r²SCAN on nine mostly stiff crystals without moments, the gap's dE/d ln V was on average 1.0 eV from the measured one and its dE/dP 7 meV per GPa, though a soft crystal's error per GPa can be many times that, and those tests say nothing of a magnet's slopes."}, "notes": ["The remaining notes are on the crystal's structure and ground state.", "r²SCAN can make the volume of a compound of divalent Eu 5% too small.", "r²SCAN puts europium's filled 4f states too high, so the real gap may be much wider than r²SCAN's.", "r²SCAN can choose the wrong magnetic order, or give one to a crystal that really has none."], "caution": "The crystal's structure or ground state is in some doubt; see the notes after the results.", "structure": {"cell": {"a": 4.058, "c": 6.959}, "sites": [["Sr", "1a", 0, 0, 0], ["Eu", "1b", 0.5, 0.5, 0.4037], ["H", "2c", 0.5, 0, 0.2059], ["Cl", "1a", 0, 0, 0.5512], ["Cl", "1b", 0.5, 0.5, 0.8492]], "relaxed_in": "r²SCAN", "starting_structure": "a calculated one from the Open Quantum Materials Database"}, "values": {"gap_slope_with_pressure_meV_per_GPa": -62.0, "gap_slope_with_log_volume_eV": 2.71, "least_direct_gap_slope_with_log_volume_eV": 2.55, "log_moment_slope_with_log_volume": 0.0, "hydrostatic_bulk_modulus_GPa": 43.8}, "ground_state": {"method": "r²SCAN", "program": "our DFT code", "energy_above_hull_meV_per_atom": 2, "band_gap_eV": 0.79, "magnetic_order": "ferromagnetic", "kind_of_order_is_decided_in_this_method": false}, "repeats": [{"of": "a calculation under pressure", "report": ["This is VASP's calculation of the response to pressure, in r²SCAN, after the crystal was relaxed again.", "Under pressure: with 2% less and more volume (steps of 0.02 in ln V), and the shape and atoms relaxed, in the same magnetic order, the pressure changes by +0.91 and −0.85 GPa, which is a bulk modulus of 43.8 GPa.", "The r²SCAN gap changes by −46 meV when squeezed and by +49 meV when stretched, so dE/d ln V is 2.37 eV and dE/dP is −54.0 meV per GPa.", "The least direct gap changes by −42 meV when squeezed and by +45 meV when stretched, so its dE/d ln V is 2.20 eV and its dE/dP is −50.1 meV per GPa.", "The integral of the spin density's size, which is 1.19 μB per atom, changes by −0.01% when squeezed and by +0.01% when stretched, so d ln m/d ln V is 0.00. The net moment doesn't change.", "To allow for noise, this repeat takes a kink 1.5 times as large as a first run would. It may leave a strained cell's shape less fully relaxed, and doesn't refine its search for the band edges."], "run_times": {"this_calculation": ["The learned potential PET-OMat, finite-difference Hessian to precondition DFT's relaxation, 4 runs (6 atoms): 7 to 10 s each on 4 vCPUs (Intel Xeon), summing to 31 s."]}}], "notes_on_the_results": {"notes": ["With 2% less and more volume (steps of 0.02 in ln V), and the shape and atoms relaxed, in the same magnetic order, the pressure changes by +0.91 and −0.84 GPa, which is a bulk modulus of 43.8 GPa. Each 1% of volume changes a by 0.29% and c by 0.42%.", "The r²SCAN gap changes by −54 meV when squeezed and by +55 meV when stretched, so dE/d ln V is 2.71 eV and dE/dP is −62.0 meV per GPa.", "The least direct gap changes by −50 meV when squeezed and by +52 meV when stretched, so its dE/d ln V is 2.55 eV and its dE/dP is −58.2 meV per GPa.", "The integral of the spin density's size, which is 1.19 μB per atom, changes by −0.01% when squeezed and by +0.01% when stretched, so d ln m/d ln V is 0.00. The net moment doesn't change.", "The remaining notes are on the crystal's structure and ground state.", "The magnetic order is undecided, since the lowest states are too close to rank with confidence.", "The gap depends on the order: in r²SCAN and on the same k-points, another state, with opposed spins and no net moment, has a gap that is 0.07 eV wider."]}, "run_times": {"this_property": ["Our DFT code, r²SCAN relaxation in a fixed cell, 5 runs (6 atoms, 384 k-points, spin-polarised): from 8 s (1 step) to 17 s (4 steps) on 16 vCPUs (Intel Xeon), summing to 60 s.", "Our DFT code, r²SCAN single point with band energies, 3 runs (6 atoms, 384 k-points, bands at 44 k-points, spin-polarised): 28 to 46 s each on 4 vCPUs (Intel Xeon), summing to 1.7 min.", "Together these used 23 vCPU-minutes."]}}